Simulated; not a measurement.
{"formula": "KNaV4O9·2H2O", "space_group": "C2/c", "property": "band gap and magnetic moments under pressure", "method": {"name": "r²SCAN+U (U = 1 eV on V), from cells of slightly less and more volume with the shape and atoms relaxed, at 0 K", "program": "dft", "known_error": "In our tests of r²SCAN on nine mostly stiff crystals without moments, the gap's dE/d ln V was on average 1.0 eV from the measured one and its dE/dP 7 meV per GPa, though a soft crystal's error per GPa can be many times that, and those tests say nothing of a magnet's slopes."}, "notes": ["The remaining notes are on the crystal's structure and ground state.", "r²SCAN+U can choose the wrong magnetic order, or give one to a crystal that really has none.", "A U can give moments to a compound with one d electron that really has none, as it does the metal SrVO₃, and VO₂, whose ions really pair."], "caution": "Some of these results are doubtful; see the notes after them.", "values": {"gap_slope_with_pressure_meV_per_GPa": -9.9, "gap_slope_with_log_volume_eV": 0.43, "least_direct_gap_slope_with_log_volume_eV": 0.41, "log_moment_slope_with_log_volume": 0.14, "hydrostatic_bulk_modulus_GPa": 43.0}, "structure": {"cell": {"a": 8.266, "b": 15.51, "c": 8.346, "beta": 90.37}, "sites": [["K", "4e", 0, 0.0117, 0.25], ["Na", "4e", 0, 0.3475, 0.25], ["V", "8f", 0.0976, 0.7965, 0.0378], ["V", "8f", 0.2069, 0.2916, 0.844], ["O", "4e", 0, 0.7572, 0.25], ["O", "8f", 0.0966, 0.1, 0.5214], ["O", "8f", 0.1052, 0.2515, 0.039], ["O", "8f", 0.1724, 0.4523, 0.1522], ["O", "8f", 0.2075, 0.3962, 0.8345], ["O", "8f", 0.2095, 0.2541, 0.3549], ["H", "8f", 0.1638, 0.4886, 0.6895], ["H", "8f", 0.1856, 0.4536, 0.0367]], "relaxed_in": "r²SCAN+U (U = 1 eV on V)", "starting_structure": "a measured one from the Crystallography Open Database"}, "ground_state": {"method": "r²SCAN+U", "program": "dft", "energy_above_hull_meV_per_atom": 13, "band_gap_eV": 2.2, "magnetic_order": "antiferromagnetic"}, "notes_on_the_results": {"notes": ["With 2% less and more volume (steps of 0.02 in ln V), and the shape and atoms relaxed, in the same magnetic order, the pressure changes by +0.89 and −0.82 GPa, which is a bulk modulus of 43.0 GPa. Each 1% of volume changes a by 0.25%, b by 0.69% and c by 0.06%, and the angles too.", "The r²SCAN+U gap changes by −9 meV when squeezed and by +8 meV when stretched, so dE/d ln V is 0.43 eV and dE/dP is −9.9 meV per GPa.", "The gap stays direct, so the least direct gap has nearly the same slope.", "The integral of the spin density's size, which is 0.23 μB per atom, changes by −0.29% when squeezed and by +0.29% when stretched, so d ln m/d ln V is 0.14.", "A slope of under 1 eV in the volume is within the method's error, so even its sign is unsure."]}, "run_times": {"this_property": ["r²SCAN+U relaxation in a fixed cell, 7 runs (42 atoms, 90 k-points, spin-polarised): from 3.4 min (2 steps) to 8.9 min (5 steps) on 16 vCPUs (Intel Xeon), summing to 43 min.", "r²SCAN+U single point with band energies, 3 runs (42 atoms, 90 k-points, bands at 31 k-points, spin-polarised): 1.9 to 2.4 min each on 16 vCPUs (Intel Xeon), summing to 6.4 min.", "Together these used 13 vCPU-hours."]}}